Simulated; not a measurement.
{"formula": "In2VCl2F2", "space_group": "C2/m", "property": "electric field gradients and quadrupole couplings", "method": {"name": "r²SCAN+U+rVV10 (U = 1 eV on V)", "program": "dft", "known_error": "In our tests on 74 crystals, none a known magnet or with a U, 83 quadrupole couplings lay typically 10% from the measured ones, but small ones can be far off, and in four salts with nearly degenerate d orbitals Fe's Mössbauer splittings were mostly 1.6 to 3 times too large."}, "notes": ["The gradients are for atoms at rest. Vzz is the tensor's principal value of largest size. A coupling is the size of eQVzz/h, for the isotope's tabulated quadrupole moment Q (Stone, IAEA, INDC(NDS)-0833, 2021).", "Spin–orbit coupling is left out, which can move the gradients at and beside In. In our tests it moved some heavy elements' by next to nothing, and Bi's in Bi₂Se₃ by over half.", "The gradients are those of the magnetic state, whose order, uneven filling of the orbitals or slight distortion can give a site a gradient or an asymmetry that the structure's symmetry forbids. Where it makes a site's atoms differ, the largest is given. An NQR line leaves out the hyperfine field of that order, which would split it.", "The remaining notes are on the crystal's structure and ground state.", "In our tests on five chlorides and bromides, the gap in r²SCAN with a U was up to 1.5 eV too narrow. We have tested no fluoride, whose gap may be several eV too narrow.", "r²SCAN+U+rVV10 can choose the wrong magnetic order, or give one to a crystal that really has none."], "values": {"sites": {"In": {"Vzz_1e21_V_per_m2": -5.58, "asymmetry": 0.14, "isotope": "115In", "quadrupole_coupling_size_MHz": 104, "highest_NQR_line_MHz": 17.3}, "V": {"Vzz_1e21_V_per_m2": -2.22, "asymmetry": 0.04, "isotope": "51V", "quadrupole_coupling_size_MHz": 2.79, "highest_NQR_line_MHz": 0.598}, "Cl": {"Vzz_1e21_V_per_m2": -2.52, "asymmetry": 0.1, "Vzz_axis": "at 85° to its shortest bond (to V)", "isotope": "35Cl", "quadrupole_coupling_size_MHz": 4.98, "highest_NQR_line_MHz": 2.5}, "F": {"Vzz_1e21_V_per_m2": 2.37, "asymmetry": 0.63}}}, "structure": {"cell": {"a": 12.476, "b": 3.534, "c": 8.093, "beta": 123.74}, "sites": [["In", "4i", 0.1664, 0, 0.7277], ["V", "2a", 0, 0, 0], ["Cl", "4i", 0.4228, 0, 0.7413], ["F", "4i", 0.1801, 0, 0.0421]], "relaxed_in": "r²SCAN+U+rVV10 (U = 1 eV on V)", "starting_structure": "a calculated one from the Alexandria database"}, "ground_state": {"method": "r²SCAN+U+rVV10", "program": "dft", "energy_above_hull_meV_per_atom": 47, "magnetic_order": "antiferromagnetic"}, "notes_on_the_results": {"notes": ["By Löwdin's projections, Cl's p orbital along the axis of Vzz holds 1.85 electrons, and the two across it 1.82 each on average. These counts move charge from anions to cations, so they compare only between sites with like neighbours, and to about 0.03 electron. In our tests an imbalance of under 0.2 electron followed the gradient poorly."]}, "run_times": {"this_property": ["r²SCAN+U+rVV10 single point with electric field gradients (14 atoms, 144 k-points, spin-polarised): 42 s on 16 vCPUs (Intel Xeon).", "r²SCAN+U+rVV10 single point (14 atoms, 144 k-points, spin-polarised): 94 s on 16 vCPUs (Intel Xeon).", "Together these used 36 vCPU-minutes."]}}